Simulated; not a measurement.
{"material": "amorphous SiO₂/largely crystalline HfO₂ with an oxide layer of 75% Y and 25% Rb", "family": "dipole layers between amorphous silica and largely crystalline hafnia", "design": {"dopant": "Y", "codopant": "Rb", "share": 25}, "added_cations_1e14_per_cm2": {"Rb": 1.81, "Y": 5.44}, "method": "Learned potentials made this structure. NEP89 quenched the two films, and PET-MAD relaxed them, and then, with every mass set to 25 u, melted the middle of the stack at 5000 K, held it at 3200 K for 4.5 ps, cooled it to 1400 K in 9 ps and then to 100 K, and relaxed it. r²SCAN at 500 eV (PAW, Γ point, dipole correction) then relaxed it for up to 12 steps, towards 0.12 eV/Å. Atoms tagged 0 stayed where the potentials put them, and those tagged 2 moved as one body. The undoped stacks' and crystalline oxides' values were calculated beforehand in the DFT code, with the same PAW files. A threshold shift is the vacuum step of a blank, which is the same stack with a layer of HfO₂, less this stack's.", "check_against_measurements": "This method missed its check: for six elements, differences between mean shifts were 0.32 V off, where 0.25 was allowed and predicting no change gives 0.44. That supports a large change's direction, and not its size. The other quantities are unchecked. No measured shift was compared for Rb. Measured with Y alone, in other stacks: −0.14 V for 0.1 nm of its oxide, and −0.22 V for 0.7 nm (Zheng et al., IEEE Transactions on Electron Devices, 2022).", "limits": "There is no silicon channel, gate metal or fixed charge, and the layer was put at the interface by hand. The potentials have no explicit long-range electrostatics. PET-MAD's energies favour large dipoles more than r²SCAN's do, so it probably exaggerates differences between layers. The slab's free faces can set its gap. The melt's height is fixed by an assumed volume for each oxide, which the added thickness mostly repeats.", "note": "This is one small glass. Its step scatters from glass to glass by 0.6 to 1.2 V, depending on the layer, so only the mean of many is a prediction. A state's shares are as the DFT code divides it among the atoms, and another division would give other shares.", "zero_of_the_shifts": "The blank only adds HfO₂ to HfO₂, which should shift nothing, yet its vacuum step lies 0.26 ± 0.05 V from that of the stack with no layer, for an unknown cause. So the zero of these shifts is unsure by about that much, and those from the blank were mostly more negative than the measured ones.", "threshold_shift_of_all_cells_V": {"mean": -1.014, "standard_error": 0.09, "cells": 125, "mean_from_the_stack_with_no_layer": -0.749}, "r2SCAN": {"vacuum_step_hafnia_less_silica_eV": -1.306, "slab_gap_eV": 4.452, "highest_filled_state_shares": {"Si": 0.01, "O": 0.94, "Hf": 0.01, "Y": 0.03, "Rb": 0.0}, "lowest_empty_state_shares": {"Si": 0.0, "O": 0.4, "Hf": 0.6, "Y": 0.0, "Rb": 0.0}, "threshold_shift_V": -0.716, "largest_force_left_eV_per_angstrom": 0.095, "dopants": {"Rb": {"effective_coordination_number": 6.58, "oxygen_bond_angstrom": 2.962, "share_of_its_oxygens_on_Si": 0.87, "share_of_its_oxygens_on_Hf": 0.27}, "Y": {"effective_coordination_number": 5.01, "oxygen_bond_angstrom": 2.247, "share_of_its_oxygens_on_Si": 0.61, "share_of_its_oxygens_on_Hf": 0.5}}, "Si_O_Si_bridges": 40, "oxygens_on_one_Si": 16, "O_O_bonds": 0}, "structure_from_the_learned_potentials": {"cell_angstrom": [10.5, 10.5, 29.0], "elements": "Si O Si O Si O Si Si O O O Si O Si O O O Si O O O O Si O Si O O O O Si O O O O O O Si Si Si Si Si O O O O O Si O O O O O O O O O Si O O O Si Si O O O Si O Si O O Si Si O O Hf Hf O O Hf O Hf O O O O Hf Hf O Hf O Hf O O Hf O O O O O Hf O Hf O O O O Hf O O O O Hf O O Hf O O Hf Hf O O Hf O Hf Hf O Hf O O O Hf O O O Hf O O O O O O Hf Hf O O Y O O O Y Y Rb O Y O Rb O O Y O O Y", "tags": "010100001111110111111101100110010010111010000111100000100001010011010010121221122121122112221112211121211111221211112211122212121221221222121222111111111111111111", "positions_angstrom": [[3.743, 9.258, 7.204], [5.652, 3.811, 10.703], [0.996, 9.025, 6.362], [4.614, 1.584, 11.224], [5.669, 6.847, 7.37], [3.729, 0.395, 7.417], [1.188, 6.043, 6.043], [9.689, 3.949, 5.812], [7.546, 9.494, 12.397], [10.178, 9.17, 11.894], [9.555, 1.385, 12.57], [8.729, 1.231, 9.225], [1.271, 7.794, 10.231], [1.566, 4.098, 10.854], [6.398, 7.084, 8.795], [6.348, 3.756, 16.106], [7.392, 1.562, 14.938], [6.775, 4.513, 11.709], [0.497, 4.698, 9.793], [8.769, 10.464, 10.175], [8.127, 3.645, 12.21], [0.533, 3.132, 11.721], [3.985, 4.706, 6.164], [9.214, 9.264, 14.941], [4.473, 1.388, 12.902], [5.349, 4.508, 5.238], [6.988, 3.467, 7.072], [8.996, 2.541, 10.114], [0.674, 6.989, 12.788], [10.188, 5.199, 8.477], [9.614, 4.097, 7.439], [2.267, 9.056, 12.306], [8.946, 6.193, 8.762], [3.477, 3.138, 6.403], [2.262, 5.181, 11.857], [4.702, 2.614, 8.484], [6.042, 2.367, 15.247], [8.647, 9.317, 11.292], [4.472, 2.843, 10.142], [4.295, 1.884, 7.1], [9.351, 2.693, 11.692], [2.595, 9.152, 6.055], [4.532, 5.652, 7.415], [8.241, 4.316, 5.106], [0.747, 9.041, 7.973], [2.881, 3.333, 10.248], [1.978, 6.017, 13.205], [8.247, 8.041, 10.394], [1.42, 5.277, 14.504], [8.18, 1.117, 6.068], [0.695, 7.567, 5.696], [9.844, 1.242, 8.077], [0.072, 10.287, 5.874], [0.232, 5.026, 5.225], [1.672, 10.416, 10.101], [2.716, 5.594, 5.639], [6.854, 4.629, 5.921], [5.634, 1.477, 6.288], [7.288, 1.22, 8.479], [5.054, 10.418, 13.369], [9.772, 1.103, 6.426], [0.051, 9.922, 15.62], [5.046, 8.304, 6.867], [3.22, 8.6, 8.597], [7.419, 5.624, 10.741], [7.741, 6.722, 9.662], [6.85, 6.189, 6.43], [1.729, 9.062, 9.261], [0.929, 5.877, 7.654], [10.278, 2.436, 5.628], [1.006, 8.224, 11.764], [7.044, 1.832, 6.983], [9.019, 9.959, 18.268], [2.76, 3.0, 21.881], [5.167, 1.046, 18.135], [1.511, 6.491, 23.468], [5.614, 4.746, 23.891], [9.082, 4.803, 20.251], [2.774, 10.056, 19.751], [0.365, 4.742, 23.894], [1.512, 2.994, 23.467], [4.033, 1.174, 20.207], [8.009, 2.993, 21.882], [6.752, 1.419, 19.406], [6.774, 4.515, 19.129], [9.423, 8.242, 22.363], [6.762, 2.994, 23.468], [4.318, 3.008, 18.237], [2.997, 3.041, 19.782], [0.367, 8.242, 23.888], [4.174, 8.246, 22.363], [5.289, 9.995, 22.078], [4.104, 4.782, 20.292], [5.239, 4.75, 17.659], [0.433, 8.631, 16.594], [0.367, 1.244, 23.89], [8.008, 6.497, 21.881], [9.218, 1.233, 20.246], [6.254, 6.549, 17.658], [2.775, 6.313, 15.996], [2.808, 4.747, 23.84], [7.6, 6.491, 19.592], [0.037, 6.49, 22.078], [3.105, 6.99, 13.879], [3.587, 8.232, 20.184], [1.696, 4.495, 19.503], [7.628, 9.886, 19.672], [6.519, 8.181, 19.701], [0.039, 2.994, 22.077], [2.758, 9.993, 21.88], [9.037, 8.264, 20.234], [9.424, 4.742, 22.364], [4.414, 5.253, 15.815], [0.914, 6.004, 16.781], [10.373, 1.059, 18.487], [1.702, 1.66, 19.094], [8.059, 1.247, 23.839], [1.51, 9.992, 23.465], [10.246, 8.258, 18.5], [10.493, 0.794, 16.487], [3.891, 9.993, 18.104], [9.424, 1.244, 22.364], [5.616, 1.244, 23.893], [6.76, 6.495, 23.466], [8.043, 3.011, 19.756], [2.809, 8.244, 23.838], [2.779, 6.342, 19.79], [2.808, 1.246, 23.833], [3.48, 8.178, 16.217], [8.056, 4.745, 23.836], [4.174, 4.745, 22.364], [8.953, 6.672, 18.147], [8.059, 8.245, 23.84], [8.008, 9.996, 21.882], [5.273, 8.319, 17.338], [5.288, 2.994, 22.079], [2.759, 6.494, 21.881], [5.617, 8.247, 23.89], [9.442, 2.93, 18.259], [0.035, 9.993, 22.078], [3.642, 6.159, 17.984], [4.176, 1.244, 22.362], [6.762, 9.994, 23.469], [5.288, 6.496, 22.076], [6.043, 8.288, 15.483], [6.404, 5.971, 14.9], [6.413, 9.926, 17.836], [1.193, 10.062, 14.481], [0.975, 6.982, 19.367], [1.132, 0.632, 12.19], [10.146, 6.956, 15.113], [5.184, 9.269, 10.697], [8.487, 5.852, 15.058], [7.183, 9.981, 14.448], [0.922, 9.787, 19.186], [9.625, 3.13, 15.035], [2.902, 1.284, 13.215], [5.23, 2.537, 13.794], [10.44, 4.994, 18.43], [5.129, 1.385, 16.19], [6.123, 5.217, 12.966], [3.265, 9.33, 14.262]]}, "structure_after_r2SCAN": {"cell_angstrom": [10.5, 10.5, 29.0], "elements": "Si O Si O Si O Si Si O O O Si O Si O O O Si O O O O Si O Si O O O O Si O O O O O O Si Si Si Si Si O O O O O Si O O O O O O O O O Si O O O Si Si O O O Si O Si O O Si Si O O Hf Hf O O Hf O Hf O O O O Hf Hf O Hf O Hf O O Hf O O O O O Hf O Hf O O O O Hf O O O O Hf O O Hf O O Hf Hf O O Hf O Hf Hf O Hf O O O Hf O O O Hf O O O O O O Hf Hf O O Y O O O Y Y Rb O Y O Rb O O Y O O Y", "tags": "010100001111110111111101100110010010111010000111100000100001010011010010121221122121122112221112211121211111221211112211122212121221221222121222111111111111111111", "positions_angstrom": [[3.743, 9.258, 7.204], [5.553, 3.612, 10.791], [0.996, 9.025, 6.362], [4.482, 1.361, 11.158], [5.669, 6.847, 7.37], [3.729, 0.395, 7.417], [1.188, 6.043, 6.043], [9.689, 3.949, 5.812], [7.4, 9.578, 12.308], [10.067, 9.078, 11.859], [9.456, 1.296, 12.603], [8.717, 1.138, 9.213], [1.207, 7.729, 10.16], [1.499, 3.938, 10.802], [6.398, 7.084, 8.795], [5.888, 3.382, 16.119], [7.007, 1.155, 15.109], [6.694, 4.397, 11.687], [0.453, 4.606, 9.766], [8.753, 10.284, 10.046], [8.058, 3.566, 12.231], [0.455, 3.004, 11.678], [3.985, 4.706, 6.164], [8.942, 8.876, 14.722], [4.312, 1.132, 12.819], [5.349, 4.508, 5.238], [6.988, 3.467, 7.072], [8.921, 2.413, 10.152], [0.448, 6.789, 12.589], [10.188, 5.199, 8.477], [9.614, 4.097, 7.439], [2.117, 8.874, 12.308], [8.946, 6.193, 8.762], [3.477, 3.138, 6.403], [2.196, 5.029, 11.785], [4.702, 2.614, 8.484], [5.65, 2.005, 15.241], [8.534, 9.252, 11.27], [4.399, 2.682, 10.143], [4.295, 1.884, 7.1], [9.275, 2.597, 11.714], [2.595, 9.152, 6.055], [4.532, 5.652, 7.415], [8.241, 4.316, 5.106], [0.747, 9.041, 7.973], [2.805, 3.163, 10.208], [1.722, 5.831, 13.087], [8.132, 7.85, 10.575], [1.05, 5.044, 14.301], [8.18, 1.117, 6.068], [0.695, 7.567, 5.696], [9.844, 1.242, 8.077], [0.072, 10.287, 5.874], [0.232, 5.026, 5.225], [1.633, 10.351, 10.13], [2.716, 5.594, 5.639], [6.854, 4.629, 5.921], [5.634, 1.477, 6.288], [7.288, 1.22, 8.479], [4.84, 10.147, 13.307], [9.772, 1.103, 6.426], [-0.273, 9.532, 15.5], [5.046, 8.304, 6.867], [3.22, 8.6, 8.597], [7.33, 5.386, 10.584], [7.702, 6.615, 9.67], [6.85, 6.189, 6.43], [1.716, 9.023, 9.26], [0.929, 5.877, 7.654], [10.278, 2.436, 5.628], [0.861, 8.093, 11.696], [7.044, 1.832, 6.983], [8.41, 9.582, 18.071], [2.051, 2.615, 21.714], [4.535, 0.718, 17.988], [0.802, 6.107, 23.3], [4.905, 4.362, 23.724], [8.449, 4.44, 20.072], [2.144, 9.685, 19.588], [-0.344, 4.358, 23.727], [0.803, 2.609, 23.3], [3.381, 0.808, 20.06], [7.3, 2.609, 21.714], [6.099, 1.096, 19.271], [6.135, 4.149, 19.038], [8.714, 7.857, 22.196], [6.052, 2.61, 23.301], [3.66, 2.638, 18.073], [2.337, 2.663, 19.618], [-0.342, 7.858, 23.721], [3.465, 7.861, 22.196], [4.58, 9.611, 21.911], [3.436, 4.392, 20.137], [4.643, 4.354, 17.555], [-0.004, 8.226, 16.5], [-0.342, 0.86, 23.723], [7.299, 6.113, 21.714], [8.539, 0.819, 20.071], [5.72, 6.128, 17.483], [2.331, 5.979, 15.889], [2.099, 4.363, 23.672], [6.99, 6.12, 19.397], [-0.672, 6.106, 21.911], [2.8, 6.766, 13.854], [2.933, 7.846, 20.026], [1.048, 4.107, 19.306], [7.02, 9.574, 19.477], [5.869, 7.838, 19.373], [-0.67, 2.61, 21.91], [2.049, 9.609, 21.713], [8.353, 7.891, 20.059], [8.715, 4.358, 22.197], [3.919, 4.86, 15.677], [0.429, 5.575, 16.607], [9.761, 0.682, 18.333], [1.094, 1.242, 18.916], [7.35, 0.863, 23.672], [0.801, 9.608, 23.298], [9.634, 7.894, 18.359], [10.015, 0.388, 16.369], [3.325, 9.636, 17.983], [8.715, 0.86, 22.196], [4.907, 0.86, 23.726], [6.051, 6.11, 23.299], [7.422, 2.65, 19.593], [2.1, 7.86, 23.671], [2.128, 5.957, 19.624], [2.099, 0.862, 23.666], [3.091, 7.822, 16.18], [7.346, 4.361, 23.669], [3.465, 4.361, 22.197], [8.356, 6.309, 17.981], [7.35, 7.86, 23.672], [7.299, 9.611, 21.715], [4.834, 7.982, 17.285], [4.579, 2.61, 21.912], [2.05, 6.11, 21.714], [4.908, 7.863, 23.723], [8.838, 2.544, 18.111], [-0.674, 9.609, 21.91], [3.073, 5.746, 17.864], [3.467, 0.86, 22.195], [6.053, 9.61, 23.301], [4.578, 6.112, 21.909], [5.665, 7.969, 15.414], [6.018, 5.664, 14.947], [5.86, 9.674, 17.667], [0.967, 9.766, 14.495], [0.322, 6.58, 19.206], [1.001, 0.484, 12.192], [9.761, 6.579, 14.931], [5.021, 8.826, 10.823], [8.102, 5.491, 15.101], [6.888, 9.644, 14.405], [0.267, 9.411, 19.102], [9.179, 2.79, 15.039], [2.754, 1.094, 13.194], [5.094, 2.276, 13.696], [9.818, 4.63, 18.207], [4.558, 1.064, 16.027], [6.028, 5.19, 12.884], [3.046, 9.09, 14.292]]}, "run_times": ["melt and quench of 2 cells with the learned potential PET-MAD, 64 runs (162 atoms): 2,376 to 4,956 s each on 4 vCPUs (AMD EPYC, Intel Xeon).", "r²SCAN relaxation, 126 runs (162 atoms): 130 to 880 s each on 16 vCPUs (AMD EPYC, Intel Xeon).", "HSE06 single point, 4 runs (162 atoms): 788 to 1,684 s each on 16 vCPUs (Intel Xeon)."]}